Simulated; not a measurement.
{"formula": "Cs2HfI4Br2", "space_group": "C2/m", "property": "orbital make-up of the electronic states", "method": {"name": "r²SCAN+rVV10, with Löwdin's projections of the states", "program": "our DFT code", "known_error": "In our tests on 61 crystals, our DFT code and VASP agreed within 0.05 eV on a centre and 1 point on a share nine times in ten, but another choice of orbitals often changes a share by 10 to 60% of itself, and typically moves a centre by 0.1 eV, or by 0.3 for an early metal's d and 0.7 for a metal's p."}, "notes": ["Our DFT code projects the states on free atoms' orbitals, made orthogonal by Löwdin's method, and our own script averages over energy, so counts and shares are approximate.", "A shell's centre is the mean energy of the middle 80% of its filled states, over all its element's atoms, and its marks are the means around their 10% and 90% points. Its count includes its share of the bonds, so a formally empty shell has one too.", "Energies are from the valence-band top, and states are counted down to −17 eV. A shell may have gaps between its marks, so its centre is a mean and needn't be a level. Weight in a distant band can pull a mark far out, and the centre too.", "The shares of the highest filled and the lowest empty state are means over any states that are degenerate with them. Those within 0.3 eV can differ, since a flatter band nearby can outweigh that state.", "The rest of the states lies in shells that aren't named, such as most elements' outer s, or in no orbital, as between the atoms. Most metals' empty p shells aren't projected on, so their neighbours' counts and shares take in part of that weight.", "The empty d shell of Cs isn't projected on, so the other atoms' shares take in part of that weight.", "These states are calculated without spin–orbit coupling, which would split Br 4p, Cs 5p, Hf 5d and I 5p.", "The remaining notes are on the crystal's structure and ground state.", "The gap of a halide in r²SCAN+rVV10 is typically 25 to 35% too narrow, by our tests.", "With spin–orbit coupling a gap in r²SCAN+rVV10 is usually too narrow, so it needn't be nearer the real one than the gap without."], "values": {"filled_shells": {"Cs 5p": {"electrons_per_atom": 6.0, "centre_eV": -7.3, "lower_mark_eV": -7.4, "upper_mark_eV": -7.3}, "Hf 5d": {"electrons_per_atom": 2.6, "centre_eV": null, "lower_mark_eV": null, "upper_mark_eV": -1.6}, "I 5p": {"electrons_per_atom": 5.4, "centre_eV": -1.28, "lower_mark_eV": -2.7, "upper_mark_eV": -0.3}, "Br 4p": {"electrons_per_atom": 5.4, "centre_eV": -1.97, "lower_mark_eV": -3.3, "upper_mark_eV": -0.5}}, "shares_within_0.3_eV_of_the_valence_band_top_percent": {"I 5p": 86, "Br 4p": 12, "Hf 5d": 1, "the rest": 1}, "shares_within_0.3_eV_of_the_conduction_band_bottom_percent": {"Hf 5d": 77, "I 5p": 14, "Br 4p": 2, "the rest": 7}, "shares_of_the_highest_filled_state_percent": {"I 5p": 93, "Br 4p": 6, "Hf 5d": 1, "the rest": 1}, "shares_of_the_lowest_empty_state_percent": {"Hf 5d": 80, "I 5p": 10, "the rest": 10}}, "structure": {"cell": {"a": 13.459, "b": 8.124, "c": 6.648, "beta": 95.02}, "sites": [["Cs", "4i", 0.3393, 0, 0.7217], ["Hf", "2a", 0, 0, 0], ["I", "8j", 0.0947, 0.2491, 0.781], ["Br", "4i", 0.1512, 0, 0.2677]], "relaxed_in": "r²SCAN+rVV10", "starting_structure": "a calculated one from the Alexandria database"}, "ground_state": {"method": "r²SCAN+rVV10", "program": "our DFT code", "energy_above_hull_meV_per_atom": 27, "magnetic_order": "none"}, "notes_on_the_results": {"notes": ["Part of Hf 5d lies far down, among the s bands, which pull its lower mark down to −9.8 eV, and can pull its centre too, which comes out at −2.84 eV, so neither is given as a value.", "The highest energy at which Cs 5p holds most of the states is −7.19 eV, and the next band begins 3.10 eV above that."]}, "run_times": {"this_property": ["Our DFT code, r²SCAN+rVV10 single point with density of states (9 atoms, 4×4×4 k-mesh, 576-point k-mesh for the density of states): 40 s on 16 vCPUs (Intel Xeon)."]}}